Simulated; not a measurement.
{"formula": "Ca2IrPtZn", "space_group": "Imm2", "property": "optical response and colour of a metal", "method": {"name": "r²SCAN", "program": "dft", "known_error": "In our tests on 21 metals, its reflectance near 633 nm missed the measured one by 4 percentage points in the median, but by 19 to 28 in copper, TiN and AuAl₂, and in an earlier test by 38 in VN."}, "notes": ["The spectrum is that of independent particles, without local fields or spin–orbit coupling. The free electrons' damping isn't calculated, but taken as 0.1 eV. The transitions between bands are smeared by 0.1 eV, and their lifetimes, which would smooth peaks and dips, are left out.", "A reflectance is a flat surface's at normal incidence, and the colour is that of its mirror reflection in daylight. They and ε are means over polarisations. The film is free-standing and has that mean ε, and the sunlight is AM1.5G. The sphere is far smaller than the wavelength, and a value for a range is a mean over photon energy. The dip is the lowest clear local minimum from 390 to 750 nm, and its place is only rough.", "The lowest plasmon is taken as the first energy at which ε₁ rises through zero with an ε₂ under 2, or under 5 if that zero is sharp. The strongest peak of energy loss can lie far higher. Over 8 eV ε₁ often grazes zero, so the plasmon can be many eV wide, and another zero could have counted. Its energy hasn't been tested against measurement."], "values": {"unscreened_plasma_energy_of_free_electrons_eV": 4.2, "least_unscreened_plasma_energy_over_polarisations_eV": 3.46, "polarisation_of_plasmon_and_onset": "along c", "lowest_plasmon_eV": 11.14, "interband_onset_eV": null, "reflectance_percent": {"450 nm": 42, "550 nm": 46, "633 nm": 49, "650 nm": 50}, "permittivity_at_633_nm": {"ε1": -0.11, "ε2": 14}, "dip_in_reflectance": {"wavelength_nm": 420, "reflectance_percent": 40}, "interband_ε2": {"0.5 eV": 23, "0.75 eV": 26, "1 eV": 18, "1.25 eV": 15, "1.5 eV": 17, "2 eV": 14, "3 eV": 10, "5 eV": 5.4}, "plasmonic_quality_−ε1/ε2_at_633_nm": 0.01, "colour_CIELAB": {"L*": 74, "a*": 1, "b*": 4, "C*": 4}, "sunlight_absorbed_by_an_opaque_piece_percent": 50, "daylight_through_a_10_nm_film_percent": 34, "width_of_hyperbolic_range_eV": 0.0, "absorption_of_a_small_sphere_in_water_um2_per_um3": {"400 to 700 nm": 17, "700 to 1350 nm": 7.1}, "mean_interband_ε2_from_800_to_2500_nm": 20}, "structure": {"cell": {"a": 4.144, "b": 8.683, "c": 5.691}, "sites": [["Ca", "4d", 0, 0.2976, 0], ["Ir", "2a", 0, 0, 0.2679], ["Pt", "2a", 0, 0, 0.7307], ["Zn", "2b", 0, 0.5, 0.5135]], "relaxed_in": "r²SCAN", "starting_structure": "a calculated one from the Open Quantum Materials Database"}, "ground_state": {"method": "r²SCAN", "program": "dft", "energy_above_hull_meV_per_atom": 17, "magnetic_order": "none"}, "notes_on_the_results": {"notes": ["The free electrons' plasma energy is 4.20 eV (4.3 along a, 3.5 along b and 4.7 along c). The plasmon is given for light polarised along c, where the crystal conducts best. That polarisation's ε₁ first rises through zero at 1.51 eV, but with an ε₂ of 16 that is too damped to count as a plasmon. The lowest zero that is sharp, or has little loss, is the plasmon at 11.14 eV.", "Up to 8 eV, the mean ε₂ of the transitions between bands has local peaks of 28 at 0.6 eV and 20 at 1.6 eV. For light polarised along c, the ε₂ of the transitions between bands is already over 1 at 0.3 eV, the lowest energy that is looked at, so no onset is given. A clear window, in which it stays under 1 just above the plasmon, is looked for only where the plasmon lies under 5 eV.", "At 633 nm, by axis, ε is −8.2 + 16i along a, 7.7 + 9.6i along b and 0.12 + 17i along c. Depending on the polarisation, it reflects 62% along a, 36% along b and 51% along c, a contrast of 27 points by the unrounded values.", "The absorption of a small sphere of it in water has no strong, clear peak between 0.5 and 5 eV, but rises to 101 μm² per μm³ by 5 eV. The sphere's plasmon needs ε₁ near −3.5 and a small ε₂.", "From 1.59 eV to 4.75 eV, ε₁ is negative for one polarisation and positive for another, and that is the widest of several such stretches. But to count as hyperbolic it has to be larger in size than ε₂ in both, and no such range is 0.05 eV wide. Within that stretch it comes nearest at 3.92 eV, where ε is −2.0 + 8.3i along a, 6.0 + 11i along b and −5.6 + 11i along c."]}, "run_times": {"this_property": ["r²SCAN single point with independent-particle optics (5 atoms, 576 k-points, 50 empty bands): 19 min on 4 vCPUs (AMD EPYC)."]}}